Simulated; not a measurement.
{"formula": "Cu4GeP8", "space_group": "I4_1/a", "property": "refractive index and optical absorption", "method": {"name": "r²SCAN by independent particles, moved to HSE06's gap, without excitons, local fields, phonons or spin–orbit coupling", "program": "dft", "known_error": "In our tests on 54 crystals with direct gaps over 1.2 eV, it missed the refractive index measured below the gap by 3% on average, while Abbe numbers were about a quarter too high, and absorption near the edge was often only half the measured."}, "notes": ["The onsets share the error of HSE06's gap. In our tests on 80 compounds of Cu or Ag, HSE06 missed the measured gap by 0.35 eV on average, and was usually too narrow.", "Coordinates of k are in the reciprocal axes of the conventional cell.", "The remaining notes are on the crystal's structure and ground state.", "The gap in r²SCAN is typically 20 to 30% too narrow, by our tests."], "structure": {"origin_choice": 2, "cell": {"a": 12.269, "c": 5.708}, "sites": [["Cu", "16f", 0.0112, 0.0456, 0.6911], ["Ge", "4a", 0, 0.25, 0.125], ["P", "16f", 0.0914, 0.1333, 0.3782], ["P", "16f", 0.1536, 0.478, 0.1022]], "relaxed_in": "r²SCAN", "starting_structure": "a guess, made by putting other elements into another crystal's structure, and relaxing or resizing it with learned potentials"}, "values": {"refractive_index_at_long_wavelengths": 3.65, "electronic_permittivity": 13.3, "refractive_index_at_589_nm": 4.52, "refractive_index_at_589_nm_by_polarisation": {"across c": 4.48, "along c": 4.62}, "birefringence_at_long_wavelengths": 0.136, "birefringence_at_589_nm": 0.142, "abbe_number": null, "onset_of_direct_absorption_at_1_per_μm_eV": 2.14, "onset_above_band_gap_eV": 0.29, "onset_of_direct_absorption_at_10_per_μm_eV": 2.41, "direct_absorption_at_589_nm_per_μm": 0, "efficiency_of_an_ideal_solar_cell_0.5_μm_thick_by_direct_absorption_percent": 16.5}, "ground_state": {"method": "r²SCAN", "program": "dft", "energy_above_hull_meV_per_atom": 14, "magnetic_order": "none"}, "notes_on_the_results": {"notes": ["Every transition is moved up by 0.55 eV, which makes the least direct gap 2.12 eV, as in HSE06. The band gap in HSE06 is 1.85 eV, and without phonons nothing is absorbed between the two.", "The transition across r²SCAN's least direct gap, at a point near k = (0.63, 0.04, 0.05), is weak: its Kane energy 2|p|²/m is 0.36 eV, as a mean over polarisations (0.47 across c and 0.13 along c). The first transition at that point whose mean Kane energy is 1 eV or more lies 0.55 eV higher.", "The polarisations' onsets lie close together: their spread, from where one reaches 1 per μm to where all do, is 0.05 eV.", "Up to 9 eV, the mean ε₂, smoothed by 0.1 eV, has a peak of 22 at 3.6 eV.", "The mean index rises by 1.0152 from 656 to 486 nm, for an Abbe number of 3.5, which doesn't count, since the crystal absorbs at or near those wavelengths.", "Sunlight (AM1.5G) offers 18.2 mA/cm² above the band gap of 1.85 eV, of which a film 500 nm thick on a mirror, with no reflection at its front, absorbs 11.6 by direct transitions. With only the radiative loss of a perfect absorber with that gap, a film's efficiency would be 16.5%."]}, "run_times": {"this_property": ["HSE06 single point with band energies (26 atoms, 45 k-points, bands at 9 k-points): 46 s on 16 vCPUs (AMD EPYC).", "r²SCAN single point with independent-particle optics (26 atoms, 45 k-points, 217 bands, k·p interpolation between the k-points): 49 s on 4 vCPUs (AMD EPYC).", "r²SCAN single point with independent-particle optics (26 atoms, 45 k-points, 1 k-point for the optics, 39 empty bands): 18 s on 4 vCPUs (AMD EPYC).", "Together these used 17 vCPU-minutes."]}}